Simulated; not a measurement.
{"formula": "Ag2PuF6", "space_group": "Immm", "property": "magnetic ground state among collinear orders", "method": {"name": "r²SCAN+U (U = 1 eV on Pu)", "program": "dft", "known_error": "Our tests don't give its error for the magnetic order of a compound of Np or Pu, and it can choose the wrong order, or give one to a crystal that really has none."}, "notes": ["The moments are spins alone, and a site's is that within a sphere whose radius is about 0.4 of its atom's shortest bond.", "The values with spin–orbit coupling rest on a further run, with no atom moved and the spins started along c. All the others leave it out. A small change in an actinide's spin doesn't show that the coupling matters little.", "The moments on plutonium are the spins alone, without the orbital moment, which opposes the spin and is usually as large or larger. The real moments on plutonium, and their order, may be quite different, or they may vanish."], "caution": "Some of these results are doubtful; see the notes after them.", "values": {"magnetic_order": "ferromagnetic", "kind_of_order_is_decided_in_this_method": false, "net_moment_μB_per_formula_unit": 4.0, "magnetisation_T": 0.34, "site_moments_μB": {"Pu": 3.57}, "with_spin_orbit": {"sizes_of_spin_moments_μB": {"Pu": 3.41}, "net_spin_moment_μB_per_formula_unit": 3.85}, "without_it_on_the_same_k_points": {"sizes_of_spin_moments_μB": {"Pu": 3.57}, "net_spin_moment_μB_per_formula_unit": 4.0}, "list_of_orders": [{"order": "spins opposed in all of the Pu–Pu pairs at 3.97 Å, all at 5.66 Å and 2/5 at 6.94 Å", "energy_meV_per_magnetic_atom": -0.3}, {"order": "spins opposed in all of the Pu–Pu pairs at 3.97 Å, none at 5.66 Å and 3/5 at 6.94 Å", "energy_meV_per_magnetic_atom": -0.2}, {"order": "parallel spins", "energy_meV_per_magnetic_atom": 0}, {"order": "spins opposed in none of the Pu–Pu pairs at 3.97 Å, none at 5.66 Å and 4/5 at 6.94 Å", "energy_meV_per_magnetic_atom": 0.0}]}, "structure": {"cell": {"a": 3.971, "b": 5.656, "c": 12.041}, "sites": [["Ag", "4i", 0, 0, 0.3246], ["Pu", "2a", 0, 0, 0], ["F", "4h", 0, 0.281, 0.5], ["F", "8l", 0, 0.2336, 0.1469]], "relaxed_in": "r²SCAN+U (U = 1 eV on Pu)", "starting_structure": "a guess, made by putting other elements into another crystal's structure, and relaxing or resizing it with learned potentials"}, "ground_state": {"method": "r²SCAN+U", "program": "dft", "energy_above_hull_meV_per_atom": 16}, "notes_on_the_results": {"notes": ["By their coarse meshes of k-points, the list's energies can be several meV off.", "The lowest orders that were compared lie within 1 meV per magnetic atom of each other, so in this method the crystal would order only below about 10 K, if at all, unless other pairs of spins couple more strongly.", "The crystal lies 16 meV per atom above another structure of this formula, one from our own calculations in space group P-62m.", "The magnetic order is undecided, since the lowest states are too close to rank with confidence. One of them has opposed spins and no net moment, and the values are for another.", "No state is clearly lower than this one, of those found from six collinear starts. The list's distances and energies, per Pu, are from rougher runs with fewer k-points, on the structure relaxed from parallel spins. With the full k-points, and relaxed only where that promised a gain, the best other state lies 0.3 meV per Pu lower. That is so slight that parallel spins are shown by convention. The gap depends on the order: in r²SCAN+U and on the same k-points, another state, with opposed spins and no net moment, has a gap that is 0.11 eV wider. The list leaves out further states, from 0.0 up.", "An order of the f orbitals strains the crystal by up to 0.3% and shifts atoms by up to 0.02 Å, which is averaged out in the structure that is given. Before that averaging, Pu has 8 F (4 at 2.21, 2 at 2.33 and 2 at 2.36 Å).", "The electrons with a U may settle in several states, and this is the lowest that a search found in this cell. The orbitals with a U have less symmetry than the starting structure, and the atoms were free to follow. A run that starts from free atoms' orbitals, with high parallel spins, ends instead in another insulating state. That lies 10 meV per atom above the lowest state that a search of the orbitals finds, with both on a starting guess that a learned potential had relaxed and DFT hadn't."]}}